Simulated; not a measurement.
{"formula": "NiCl2", "space_group": "R-3m", "property": "the electronic and static permittivities, Born charges and optical vibrations at Γ", "method": {"name": "the dielectric response, starting from the crystal as relaxed in r²SCAN+D3", "program": "our DFT code", "run_in": "r²SCAN+D3, with HSE06's ε∞", "as_run": ["Our DFT code calculated the vibrations at Γ and the Born charges in r²SCAN+D3, from the forces and the Berry phases with atoms moved, for the relaxed crystal, in its magnetic order. Perturbation theory here doesn't take that functional with spin, so the electronic permittivity is HSE06's, on the same structure. In our tests HSE06's electronic permittivity was 5% below the measured one in MnO, and 7 to 25% below PBEsol+U's in four oxides."], "by_quantity": ["birefringence: HSE06, on the structure from r²SCAN+D3, of the electrons alone, at long wavelengths; in size", "electronic permittivity: HSE06, on the structure from r²SCAN+D3", "refractive index: HSE06, on the structure from r²SCAN+D3, of the electrons alone, at long wavelengths"], "in_general": "Perturbation theory gives the electronic permittivity and, except in most magnets, the Born charges. Where it can't take the ground state's functional, another stands in. Harmonic vibrations give the ions' part. Against measurements, r²SCAN's electronic permittivity was typically 5% off (HSE06's 2%), at worst 31% high or 66% low, and the top frequency 3%. Across 120 crystals, r²SCAN's static permittivity was typically 4% off below 20, and 21% above. Our DFT code gives the electrons' response and force constants. A repeat uses VASP. Our own scripts take slopes where runs give only forces or Berry phases, impose symmetry and sum rules, find the modes, and apply Gonze and Lee's formulas."}, "notes": ["Our DFT code calculated the vibrations at Γ and the Born charges in r²SCAN+D3, from the forces and the Berry phases with atoms moved, for the relaxed crystal, in its magnetic order. Perturbation theory here doesn't take that functional with spin, so the electronic permittivity is HSE06's, on the same structure. In our tests HSE06's electronic permittivity was 5% below the measured one in MnO, and 7 to 25% below PBEsol+U's in four oxides."], "values": {"electronic_permittivity": "3.59 (in HSE06, on the structure from r²SCAN+D3)", "static_permittivity": 5.2, "refractive_index": "1.895 (in HSE06, on the structure from r²SCAN+D3)", "birefringence": "0.232 (in HSE06, on the structure from r²SCAN+D3)", "lowest_optical_vibration_at_Γ_in_cm⁻¹": "176 (in r²SCAN+D3)", "highest_vibration_at_Γ_without_the_longitudinal_shift_in_cm⁻¹": "277 (in r²SCAN+D3)", "highest_vibration_at_Γ_with_the_longitudinal_shift_in_cm⁻¹": 292}, "structure": {"cell": {"a": 3.452, "c": 17.197}, "sites": [["Ni", "3a", 0, 0, 0], ["Cl", "6c", 0, 0, 0.2567]], "relaxed_in": "r²SCAN+D3", "starting_structure": "a measured one from the Crystallography Open Database"}, "notes_on_the_results": {"notes": ["Electronic permittivity ε∞, with the ions held: 3.88 in the plane of a and b and 3.02 along c, with a mean of 3.59. Well below the gap and above the vibrations, the mean gives a refractive index of 1.895, and the birefringence is 0.232, with the lower index for a field along c.", "Born charges in e, as means over directions: Ni +1.76 (principal values +0.99, +2.14 and +2.14), Cl −0.88 (principal values −1.07, −1.07 and −0.50).", "Static permittivity, with the ions free and the cell held: 6.19 in the plane of a and b and 3.35 along c, with a mean of 5.24. Of the 1.65 that the ions add to the mean, 1.54 comes from the vibration at 227 cm⁻¹ (kinetic energy 55% Ni and 45% Cl). The polar vibrations' mean frequency, weighted by what each adds and taken over inverse squares, is 229 cm⁻¹.", "Optical vibrations at Γ, without the longitudinal shift, in cm⁻¹: 176 (×2), 227* (×2), 272, 277*. Those marked * are infrared-active. The lowest one's kinetic energy is 100% Cl, and the highest one's 55% Ni and 45% Cl. With the field that a long polar wave brings, the highest frequency in any direction is 292 cm⁻¹.", "For comparison, the crystal was relaxed again and calculated wholly in PBEsol, with a U of 6.2 eV on Ni, without dispersion forces. Its volume there is 9.4% larger. That gives a mean electronic permittivity of 3.55 and a static one of 5.12, with the lowest vibration at 167 cm⁻¹."]}, "run_times": {"this_calculation": ["Our DFT code, r²SCAN+D3 finite-difference Γ-point phonons with their ground state (6 atoms, 128 k-points, spin-polarised): 36 s on 16 vCPUs (Intel Xeon).", "Our DFT code, r²SCAN+D3 single point with Berry-phase polarisation (6 atoms, 9×9×9 k-mesh, spin-polarised): 42 s on 4 vCPUs (AMD EPYC).", "Our DFT code, r²SCAN+D3 single point with Berry-phase polarisation, 3 runs (6 atoms, 9×9×9 k-mesh, spin-polarised): 29 s to 1.9 min each on 16 vCPUs, summing to 3.0 min.", "Our DFT code, HSE06 single point (6 atoms, 49 k-points, spin-polarised): 94 s on 16 vCPUs (Intel Xeon).", "Our DFT code, HSE06 DFPT permittivity and Born charges with their ground state (6 atoms, 49 k-points, 64-point k-mesh for the field's response in a reduced basis, 4×4×4 k-mesh for the exact exchange in that response, spin-polarised): 24 min on 32 vCPUs (AMD EPYC).", "Our DFT code, PBEsol+U single point (6 atoms, 100 k-points, spin-polarised): 9 s on 4 vCPUs (AMD EPYC).", "Our DFT code, PBEsol+U relaxation, 3 runs (6 atoms, spin-polarised): from 8 s (100 k-points, 2 steps) to 25 s (100 k-points, 11 steps) on 4 vCPUs (AMD EPYC), summing to 44 s.", "Our DFT code, PBEsol+U single point with band energies, 3 runs (6 atoms, 289 k-points, spin-polarised): from 7 s (bands at 11 k-points) to 21 s (bands at 57 k-points) on 4 vCPUs (AMD EPYC), summing to 38 s.", "Our DFT code, PBEsol+U DFPT Γ-point phonons, permittivity and Born charges with their ground state (6 atoms, 128 k-points, 128-point k-mesh for the field's response in a reduced basis, spin-polarised): 92 s on 16 vCPUs (AMD EPYC).", "Together these used 15 vCPU-hours."]}}